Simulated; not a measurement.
{"formula": "BaSrPdO3", "space_group": "C2/m", "property": "lattice thermal conductivity", "of": {"temperature_K": 600}, "method": {"name": "the phonons' Boltzmann equation with three-phonon, four-phonon and isotope scattering, and wave-like tunnelling between branches, on forces from r²SCAN", "program": "The DFT code, phono3py 4.13 and FourPhonon 1.3, with our own scripts for the force constants", "known_error": "In our tests near 300 K, some in PBEsol, crystals that were too anharmonic for this method or had imaginary modes came out at 0.3 to 4 times the measured value."}, "notes": ["Ba and Sr are ordered here on sites with like surroundings, over which a real sample may mix them at random. The conductivity is the ordered model's. Scattering by disorder is left out, so the disordered alloy's may be several times lower, above all where it mixes unlike masses.", "An element's sites are numbered in the order in which the structure lists them.", "Wavevectors q are in the reciprocal axes of the conventional cell."], "caution": "Some of these results are doubtful; see the notes after them.", "structure": {"cell": {"a": 13.551, "b": 4.036, "c": 7.42, "beta": 105.82}, "sites": [["Ba", "4i", 0.1448, 0, 0.0749], ["Sr", "4i", 0.1473, 0, 0.5712], ["Pd", "4i", 0.4994, 0, 0.7402], ["O", "4i", 0.0005, 0, 0.7221], ["O", "4i", 0.3412, 0, 0.6598], ["O", "4i", 0.3433, 0, 0.1838]], "relaxed_in": "r²SCAN", "starting_structure": "a calculated one from the Alexandria database"}, "values": {"conductivity_W_per_m_K": null}, "ground_state": {"method": "r²SCAN", "program": "dft", "energy_above_hull_meV_per_atom": 3, "magnetic_order": "none"}, "notes_on_the_results": {"notes": ["The conductivity isn't settled, since at 600 K the calculated widths of its phonons are on average 42.2% of their frequencies, counting none as over 100%, and we trust this perturbation theory only up to 8%. Without four-phonon scattering, whose calculated rates are unsure once they are so high, the mean width would be 24.0%. The fitted force constants give no imaginary phonon.", "The solution itself came to 0.96 W/(m K), as a mean over directions. That and the figures below may be far off, and count as no values. In our tests, crystals that were too anharmonic mostly came out at 0.4 to 0.9 times their measured conductivities, but CuI at 4 times. The force constants were fitted to the forces in 118 randomly displaced supercells, with Born charges found by perturbation theory with r²SCAN.", "By direction, the solution came to 1.28 W/(m K) along a, 0.89 along b and 0.66 along c, and its principal values are 0.66, 0.89 and 1.33. The lowest lies 1° from c.", "The heat capacity is 2.45 MJ/(m³ K). In displacements as large as classical thermal motion's, the cubic forces are 27% of the harmonic ones. The strongest bonds set that figure, which says little of a loosely held atom. Over all the modes, most of which carry little heat, the phonons' widths are on average 42.2% of their frequencies, and would be 24.0% without four-phonon scattering. Four-phonon collisions make 36% of the scattering of those that carry the heat.", "Half of the heat is carried by phonons below 51 cm⁻¹, and nine tenths below 493, in a spectrum that reaches 681 and whose widest gap runs from 396 to 440. Half is carried by free paths of over 4.3 nm, in modes that hold 0.58% of the heat capacity. Half is carried by phonons that are faster than 2.8 km/s, and half by those that live longer than 1.5 ps. These medians follow whichever modes still carry the heat, so more scattering can raise them. Those figures are of the mean over directions. In the worst one, half of the heat is carried by modes that hold 0.57% of the heat capacity, and the carriers' velocities have a median component that way of 1.8 km/s, and their lifetimes a median of 1.2 ps. In the best, those are 0.08%, 2.8 km/s and 6.5 ps.", "By frequency, in steps of 100 cm⁻¹ from zero, the shares of the heat are 70, 6, 3, 5, 8 and 4%, with 5% above 600. By branch, counted from the lowest at each wavevector, the first 6 carry 18, 34, 14, 2, 1 and 0%, and the other 30 together 30%.", "These are the 8 modes with the largest shares of the heat on this mesh of 910 wavevectors, each with its number of equivalent wavevectors, its frequency, speed and lifetime, and their joint share: branch 2 at q = (1/5, 0, 0), ×2, 15 cm⁻¹, 2.9 km/s, 130 ps, 12.8%; branch 3 at q = (1/5, 0, 0), ×2, 30 cm⁻¹, 5.7 km/s, 8.1 ps, 3.1%; branch 2 at q = (2/5, 0, 0), ×2, 30 cm⁻¹, 2.8 km/s, 31 ps, 2.4%; branch 2 at q = (1/5, 0, −1/7), ×2, 20 cm⁻¹, 2.8 km/s, 13 ps, 1.6%; branch 2 at q = (0, 1/13, 0), ×2, 18 cm⁻¹, 2.8 km/s, 12 ps, 1.6%; branch 1 at q = (1/5, 0, 0), ×2, 12 cm⁻¹, 2.4 km/s, 19 ps, 1.3%; branch 1 at q = (0, 1/13, 1/7), ×4, 26 cm⁻¹, 2.8 km/s, 6.6 ps, 1.3%; branch 3 at q = (2/5, 1/13, 0), ×4, 65 cm⁻¹, 4.9 km/s, 2.7 ps, 1.3%. The modes nearest Γ also stand for the longer waves that the mesh misses, so their shares, and those of the lowest frequencies, depend on the mesh. The four-phonon rates are sampled at random, so the lifetime and share of a mode that is scattered mostly that way can be far off.", "It would be 56% higher without four-phonon scattering, the same with one isotope of each element, and the same by relaxation times, which treat every collision as resisting the flow. Tunnelling between modes gives 40% of it, or 0.38 W/(m K), which is left out of the shares of the heat above. Our own correction for the longest sound waves, which phono3py's mesh samples poorly, gives 7% of the conductivity. In grains of 100 nm, whose walls scatter every phonon, it is 0.85 W/(m K), or 89% as much. That includes 0.38 W/(m K) of tunnelling, which was calculated again with the walls' scattering added to the modes' widths. Of the heat in those grains, tunnelling aside, half is carried below 62 cm⁻¹ and nine tenths below 513, and the lowest three branches carry 59%. With tunnelling, the conductivity within such a grain is 1.03 W/(m K) along a, 0.87 along b and 0.63 along c. Tunnelling isn't calculated again for the mean values without four-phonon scattering and with one isotope of each element, but is held at 0.38 W/(m K).", "By the fitted force constants, the lowest optical mode at Γ is 82 cm⁻¹, moving the atoms mostly along b, with 88% of its kinetic energy on Ba and 10% on Sr; and the lowest mode of the waves that double the cell, at q = (1/2, 1/2, 0), is 22 cm⁻¹, moving the atoms mostly along c, with 37% of its kinetic energy on O (36% on O1), 33% on Sr and 28% on Ba. Under 40 cm⁻¹ the fit can be off by tens of cm⁻¹, and can hide a weak instability. A mode can be low because its atoms are heavy, so these shares needn't show which atom is held most loosely.", "At 600 K its phonons are strongly damped. Heat then also shifts their frequencies, which is left out, and can change the value by a third or more.", "In its harmonic spectrum, by frozen waves, a mode at Γ or on the zone's boundary is too soft, beside the calculation's noise, to be sure of its frequency or that it's real.", "The remaining notes are on the crystal's structure and ground state.", "In our tests on compounds of Rh, Ir, Pd, Pt or Au with oxygen or a halogen, so narrow a gap in r²SCAN was typically 45 to 65% narrower than HSE06's, which may itself be too wide."]}, "run_times": {"this_property": ["Drawing of randomly displaced supercells: 1 s on 4 vCPUs (AMD EPYC).", "r²SCAN single point, 96 runs: from 7 s (48 atoms, 12 k-points) to 42 s (60 atoms, 3×3×3 k-mesh) on 16 vCPUs, summing to 23 min.", "r²SCAN single point, 26 runs (36 atoms): from 19 s (2×2×2 k-mesh) to 32 s (12 k-points) on 4 vCPUs (AMD EPYC), summing to 11 min.", "r²SCAN DFPT permittivity and Born charges with their ground state (12 atoms, 120 k-points, further k-points of its own for the field's response): 2.4 min on 16 vCPUs (AMD EPYC).", "phono3py and FourPhonon, phonon Boltzmann transport with three-phonon scattering and randomly sampled four-phonon processes, after a fit of force constants to given forces (12 atoms, 910 three-phonon q-points): 11 min on 16 vCPUs (AMD EPYC).", "Together these used 10 vCPU-hours."]}}